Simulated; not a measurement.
{"formula": "SrGaSi", "space_group": "P-6m2", "property": "plasma frequency and Fermi velocity", "method": {"name": "r²SCAN", "program": "The DFT code and BoltzTraP2 26.3.1", "known_error": "In our tests on 28 metals, its plasma frequencies missed the measured ones by 13% in the median and were mostly too high, most of all in the magnets Fe and FeSn, at 1.7 and 2.6 times the measured."}, "notes": ["BoltzTraP2 interpolated the bands from 240 irreducible k-points. The sums over the Fermi surface are at 300 K, without spin–orbit coupling. The plasma frequency is Drude's, unscreened. All electrons are taken to have one mean free path λ, which isn't calculated. Correlations that make electrons heavier are left out."], "structure": {"cell": {"a": 4.18, "c": 4.73}, "sites": [["Sr", "1a", 0, 0, 0], ["Ga", "1d", "1/3", "2/3", 0.5], ["Si", "1f", "2/3", "1/3", 0.5]], "relaxed_in": "r²SCAN", "starting_structure": "a calculated one from the Materials Project"}, "values": {"plasma_frequency_eV": 4.14, "rms_fermi_velocity_1e5_m_per_s": 6.96, "resistivity_times_mean_free_path_1e-16_ohm_m2": 20.4, "lowest_plasma_frequency_eV": 3.03, "highest_plasma_frequency_eV": 4.6, "resistivity_times_mean_free_path_along_best_axis_1e-16_ohm_m2": 16.8, "resistivity_times_mean_free_path_along_worst_axis_1e-16_ohm_m2": 35.8}, "ground_state": {"method": "r²SCAN", "program": "dft", "energy_above_hull_meV_per_atom": 0, "magnetic_order": "none"}, "notes_on_the_results": {"notes": ["The plasma frequency is 4.60 eV in the ab plane and 3.03 along c, with a root mean square of 4.14. On their own k-mesh, these sums have 0.32 states per eV and atom at the Fermi level.", "The resistivity times λ is 16.8 × 10⁻¹⁶ Ω m² in the ab plane and 35.8 along c, with a harmonic mean of 20.4."]}, "run_times": {"this_property": ["r²SCAN single point with band energies, 3 runs (3 atoms, 900 k-points): from 9 s (bands at 96 k-points) to 16 s (bands at 320 k-points) on 4 vCPUs (AMD EPYC), summing to 38 s.", "BoltzTraP2, band interpolation and Boltzmann transport, 2 runs (3 atoms, 2 bands): 5 s (96 irreducible k-points) and 6 s (240 irreducible k-points) on 4 vCPUs (Intel Xeon).", "Together these used 3.3 vCPU-minutes."]}}